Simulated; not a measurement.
{"formula": "BiScO3", "space_group": "C2/m", "property": "band gap under pressure", "method": {"name": "r²SCAN, from cells of slightly less and more volume with the shape and atoms relaxed, at 0 K", "program": "dft", "known_error": "In our tests of r²SCAN on nine mostly stiff crystals without moments, the gap's dE/d ln V was on average 1.0 eV from the measured one and its dE/dP 7 meV per GPa, though a soft crystal's error per GPa can be many times that."}, "notes": ["The slopes leave out spin–orbit coupling, which can change them.", "The remaining notes are on the crystal's structure and ground state.", "With spin–orbit coupling a gap in r²SCAN is usually too narrow, so it needn't be nearer the real one than the gap without."], "caution": "Some of these results are doubtful; see the notes after them.", "values": {"gap_slope_with_pressure_meV_per_GPa": -33.2, "gap_slope_with_log_volume_eV": 3.25, "least_direct_gap_slope_with_log_volume_eV": 3.73, "hydrostatic_bulk_modulus_GPa": 97.9}, "structure": {"cell": {"a": 11.039, "b": 3.971, "c": 6.573, "beta": 97.07}, "sites": [["Bi", "4i", 0.124, 0, 0.3504], ["Sc", "4i", 0.3658, 0, 0.0815], ["O", "4i", 0.1651, 0, 0.0093], ["O", "4i", 0.3167, 0, 0.3782], ["O", "4i", 0.4475, 0, 0.8021]], "relaxed_in": "r²SCAN", "starting_structure": "a calculated one from the Alexandria database"}, "ground_state": {"method": "r²SCAN", "program": "dft", "energy_above_hull_meV_per_atom": 38, "band_gap_eV": 2.7, "band_gap_with_spin_orbit_eV": 2.48, "magnetic_order": "none"}, "notes_on_the_results": {"notes": ["With 2% less and more volume (steps of 0.02 in ln V), and the shape and atoms relaxed, the pressure changes by +2.11 and −1.80 GPa, which is a bulk modulus of 97.9 GPa. Each 1% of volume changes a by 0.24%, b by 0.23% and c by 0.54%, and the angles too.", "The r²SCAN gap changes by −64 meV when squeezed and by +66 meV when stretched, so dE/d ln V is 3.25 eV and dE/dP is −33.2 meV per GPa.", "The least direct gap changes by −72 meV when squeezed and by +78 meV when stretched, so its dE/d ln V is 3.73 eV and its dE/dP is −38.1 meV per GPa.", "A small strain leads to a lower energy, so the structure may be unstable, and these results are for it with its symmetry kept.", "The remaining notes are on the crystal's structure and ground state.", "Another structure of this formula, one from the Materials Project in space group C2/c, lies 13 meV per atom below the crystal.", "Without spin–orbit coupling, a wide gap in r²SCAN of an oxide of Bi is typically within about 10% of the measured edge of absorption."]}, "run_times": {"this_property": ["r²SCAN relaxation in a fixed cell, 9 runs (10 atoms, 288 k-points): from 8 s (1 step) to 16 s (6 steps) on 16 vCPUs (AMD EPYC), summing to 1.9 min.", "r²SCAN single point with band energies, 3 runs (10 atoms, 72 k-points, bands at 83 k-points): 13 to 15 s each on 4 vCPUs (AMD EPYC), summing to 42 s.", "Together these used 33 vCPU-minutes."]}}